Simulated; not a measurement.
{"formula": "Ag2Pd(SO4)2", "space_group": "P-1", "property": "electronic permittivity and Born charges", "method": {"name": "HSE06 perturbation theory, with the ions held, on the structure from r²SCAN", "program": "dft", "known_error": "In our tests of HSE06 on 19 crystals without moments, the electronic permittivity was typically 2% from the measured one, and at worst 35% too low."}, "notes": ["The indices and the reflectance, at normal incidence, hold well below the gap and above the vibrations, and the polarisability is by Clausius and Mossotti's relation. A single permittivity is a mean over directions, and the single index and the reflectance follow from the mean electronic permittivity. The principal indices are listed lowest first, and the birefringence is their spread.", "Tensors have x along a and y in the plane of a and b, and a Born tensor is that of the atom at its site's listed position, with a row for each direction of the field. An element's sites are numbered in the structure's order.", "The structure's stability wasn't tested in HSE06.", "The remaining notes are on the crystal's structure and ground state.", "r²SCAN puts Cu's and Ag's filled d levels too high, so such a compound's gap is typically 0.8 to 1.5 eV too narrow, and can close."], "structure": {"cell": {"a": 4.804, "b": 6.23, "c": 6.906, "alpha": 75.17, "beta": 83.06, "gamma": 67.78}, "sites": [["Ag", "2i", 0.3355, 0.2907, 0.2975], ["Pd", "1a", 0, 0, 0], ["S", "2i", 0.3825, 0.3004, 0.7842], ["O", "2i", 0.2175, 0.549, 0.6911], ["O", "2i", 0.2296, 0.2196, 0.9794], ["O", "2i", 0.32, 0.7069, 0.1554], ["O", "2i", 0.4257, 0.1389, 0.653]], "relaxed_in": "r²SCAN", "starting_structure": "a guess, made by putting other elements into another crystal's structure, and relaxing or resizing it with learned potentials"}, "values": {"electronic_permittivity": 3.09, "refractive_index": 1.76, "principal_refractive_indices": [1.635, 1.78, 1.855], "birefringence": 0.219, "reflectance_below_the_gap": 0.076, "electronic_polarisability_Å3_per_formula_unit": 18.1, "electronic_permittivity_tensor": [[3.38, -0.04, 0.14], [-0.04, 3.09, -0.22], [0.14, -0.22, 2.82]], "born_charges_e": [{"site": "Ag", "mean": 1.42, "tensor": [[1.26, 0.05, 0.1], [0, 1.52, 0.01], [0.15, -0.03, 1.47]]}, {"site": "Pd", "mean": 1.86, "tensor": [[2.73, 0.04, 0.37], [-0.02, 1.84, -0.77], [0.15, -0.86, 1.02]]}, {"site": "S", "mean": 3.79, "tensor": [[4.48, 0.36, -0.68], [-0.21, 3.24, -0.52], [0.44, 0.36, 3.65]]}, {"site": "O1", "mean": -1.51, "tensor": [[-1.48, 0.19, -0.05], [0.35, -1.92, 0.5], [-0.19, 0.4, -1.12]]}, {"site": "O2", "mean": -1.54, "tensor": [[-1.97, -0.67, 1.13], [-0.47, -1.02, 0.28], [0.49, 0.1, -1.65]]}, {"site": "O3", "mean": -1.62, "tensor": [[-2.7, 0.26, -0.59], [0.46, -1.11, 0.45], [-0.75, 0.23, -1.06]]}, {"site": "O4", "mean": -1.47, "tensor": [[-0.96, -0.2, -0.1], [-0.11, -1.64, -0.34], [-0.22, -0.63, -1.8]]}]}, "ground_state": {"method": "r²SCAN", "program": "dft", "energy_above_hull_meV_per_atom": 0, "magnetic_order": "none"}, "run_times": {"this_property": ["HSE06 single point (13 atoms, 24 k-points): 15 s on 16 vCPUs (AMD EPYC).", "HSE06 DFPT permittivity and Born charges with their ground state (13 atoms, 24 k-points, further k-points of its own for the field's response): 61 s on 16 vCPUs (AMD EPYC).", "Together these used 20 vCPU-minutes."]}}